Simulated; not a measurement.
{"formula": "Mn3Rh4Si", "space_group": "I4/mmm", "property": "orbital make-up of the electronic states", "method": {"name": "r²SCAN, with Löwdin's projections of the states", "program": "our DFT code", "known_error": "In our tests on 61 crystals, our DFT code and VASP agreed within 0.05 eV on a centre and 1 point on a share nine times in ten, but another choice of orbitals often changes a share by 10 to 60% of itself, and typically moves a centre by 0.1 eV, or by 0.3 for an early metal's d and 0.7 for a metal's p."}, "notes": ["Our DFT code projects the states on free atoms' orbitals, made orthogonal by Löwdin's method, and our own script averages over energy, so counts and shares are approximate.", "A shell's centre is the mean energy of the middle 80% of its filled states, over all its element's atoms, and its marks are the means around their 10% and 90% points. Its count includes its share of the bonds, so a formally empty shell has one too.", "Energies are from the Fermi level, and states are counted down to −12 eV, or −17 for Si 3p. A shell may have gaps between its marks, so its centre is a mean and needn't be a level. Weight in a distant band can pull a mark far out, and the centre too.", "Densities of states are of both spins, and are converged to about 5%, except beside narrow peaks and in dips. Those at the Fermi level are averaged over about 0.1 eV, so beside a steep edge they take in its tail.", "The rest of the states lies in shells that aren't named, such as most elements' outer s, or in no orbital, as between the atoms. Most metals' empty p shells aren't projected on, so their neighbours' counts and shares take in part of that weight.", "The remaining notes are on the crystal's structure and ground state.", "r²SCAN can give a metal moments that are too large, or that the real one lacks, and can choose the wrong order.", "r²SCAN's large moments on Mn made several metals' volumes over 5% too large in our tests."], "structure": {"cell": {"a": 4.231, "c": 12.078}, "sites": [["Mn", "2a", 0, 0, 0], ["Mn", "4e", 0, 0, 0.2496], ["Rh", "8g", 0, 0.5, 0.1197], ["Si", "2b", 0, 0, 0.5]], "relaxed_in": "r²SCAN", "starting_structure": "a calculated one from the Alexandria database"}, "values": {"filled_shells": {"Mn 3d": {"electrons_per_atom": 5.5, "centre_eV": -2.61, "lower_mark_eV": -4.7, "upper_mark_eV": -0.8}, "Rh 4d": {"electrons_per_atom": 8.5, "centre_eV": -2.76, "lower_mark_eV": -5.0, "upper_mark_eV": -0.8}, "Si 3p": {"electrons_per_atom": 2.8, "centre_eV": -4.45, "lower_mark_eV": -6.3, "upper_mark_eV": -1.2}}, "states_at_the_fermi_level_per_eV_per_atom": 0.54, "mean_states_per_eV_per_atom_in_ranges_from_the_fermi_level": {"−1.5 to 0 eV": 1.09, "−0.3 to 0 eV": 0.72, "0 to 0.3 eV": 0.28, "0 to 1.5 eV": 0.32}, "shares_at_the_fermi_level_percent": {"Rh 4d": 50, "Mn 3d": 37, "Si 3p": 2, "the rest": 11}, "states_at_the_fermi_level_per_eV_per_atom_of_its_element": {"Mn 3d": 0.52, "Rh 4d": 0.54, "Si 3p": 0.1}}, "ground_state": {"method": "r²SCAN", "program": "our DFT code", "energy_above_hull_meV_per_atom": 0, "magnetic_order": "ferromagnetic"}, "notes_on_the_results": {"notes": ["Within 1.5 eV of the Fermi level the density of states, per eV and atom and averaged over about 0.1 eV, is highest (1.91) at −1.45 eV. Within 1.5 eV of the Fermi level it is lowest (0.11) at +0.50 eV."]}, "run_times": {"this_property": ["Our DFT code, r²SCAN single point with density of states (8 atoms, 9×9×9 k-mesh, 17×17×17 k-mesh for the density of states, spin-polarised): 35 s on 16 vCPUs (AMD EPYC)."]}}